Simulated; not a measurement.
{"formula": "InSb", "space_group": "P6_3mc", "property": "electronic permittivity and Born charges", "method": {"name": "HSE06 perturbation theory, with the ions held, on the structure from r²SCAN+rVV10", "program": "dft", "known_error": "In our tests of HSE06 on 19 crystals without moments, the electronic permittivity was typically 2% from the measured one, and at worst 35% too low."}, "notes": ["The indices and the reflectance, at normal incidence, hold well below the gap and above the vibrations, and the polarisability is by Clausius and Mossotti's relation. A single permittivity is a mean over directions, and the single index and the reflectance follow from the mean electronic permittivity. The principal indices are listed lowest first, and the birefringence is their spread.", "Tensors have x along a and y in the plane of a and b, and a Born tensor is that of the atom at its site's listed position, with a row for each direction of the field.", "The structure's stability wasn't tested in HSE06.", "The remaining notes are on the crystal's structure and ground state.", "A real form can lie above another if it is made at high pressure or temperature. DFT can also misrank two forms, as r²SCAN puts rutile above anatase, and hcp Co above bcc.", "With spin–orbit coupling a gap in r²SCAN+rVV10 is usually too narrow, so it needn't be nearer the real one than the gap without."], "caution": "Some of these results are doubtful; see the notes after them.", "values": {"electronic_permittivity": 13.1, "refractive_index": 3.62, "principal_refractive_indices": [3.604, 3.604, 3.666], "birefringence": 0.062, "reflectance_below_the_gap": 0.322, "electronic_polarisability_Å3_per_formula_unit": 13.3, "electronic_permittivity_tensor": [[13.0, 0, 0], [0, 13.0, 0], [0, 0, 13.4]], "born_charges_e": [{"site": "In", "mean": 2.2, "tensor": [[2.12, 0, 0], [0, 2.12, 0], [0, 0, 2.36]]}, {"site": "Sb", "mean": -2.2, "tensor": [[-2.12, 0, 0], [0, -2.12, 0], [0, 0, -2.36]]}]}, "measured": ["Measured on InSb (F-43m): electronic permittivity 15.9.", "Measured on InSb (F-43m): electronic permittivity 15.7 (used at 9-11 um).", "Measured on InSb (F-43m): refractive index 4 (at 8000 nm).", "Measured on InSb (F-43m): refractive index 3.95 (at 10060 nm).", "Measured on InSb (F-43m): refractive index 3.99 (single crystal, at 4300 nm)."], "structure": {"cell": {"a": 4.598, "c": 7.575}, "sites": [["In", "2b", "1/3", "2/3", 0], ["Sb", "2b", "1/3", "2/3", 0.3738]], "relaxed_in": "r²SCAN+rVV10", "starting_structure": "a calculated one from the Materials Project"}, "ground_state": {"method": "r²SCAN+rVV10", "program": "dft", "energy_above_hull_meV_per_atom": 9, "magnetic_order": "none"}, "notes_on_the_results": {"notes": ["Where the gap without exact exchange is narrow or closed, as it is here, HSE06's electronic permittivity can be far off.", "Spin–orbit coupling closes the gap in r²SCAN+rVV10, so these values, which leave it out, may be far off.", "The remaining notes are on the crystal's structure and ground state.", "The crystal lies 9 meV per atom above another structure of this formula, a measured one (COD 1538815) in space group F-43m.", "In r²SCAN+rVV10, a gap as narrow as this crystal's is often half the real one, or less."]}, "run_times": {"this_property": ["HSE06 single point (4 atoms, 75 k-points): 12 s on 16 vCPUs (Intel Xeon).", "HSE06 DFPT permittivity and Born charges with their ground state (4 atoms, 75 k-points, 1,568-point k-mesh for the field's response in a reduced basis, 18-point k-mesh for the exact exchange in that response): 5.3 min on 32 vCPUs (Intel Xeon).", "Together these used 2.9 vCPU-hours."]}}